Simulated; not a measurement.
{"formula": "RbK3Cd2Pb2", "space_group": "Pm", "property": "band gap", "method": {"name": "HSE06, without phonons or spin–orbit coupling, but for the values that name the coupling", "program": "dft", "known_error": "In our tests on 27 semiconductors to which it gave under 1 eV, HSE06 missed the measured gap by 0.2 eV on average."}, "notes": ["The change that spin–orbit coupling makes to the gap is from HSE06 made self-consistent with it.", "In our tests on 16 gaps under 4 eV, HSE06 with the coupling was 0.2 eV narrower than measured on average, and it can be 1 eV narrower in an ionic crystal.", "Coordinates of k are in the reciprocal axes of the conventional cell.", "The remaining notes are on the crystal's structure and ground state.", "The ground state's two gaps alone don't show whether spin–orbit coupling has inverted the bands."], "caution": "Some of these results are doubtful; see the notes after them.", "values": {"band_gap_eV": 0.26, "gap_type": "indirect", "valence_top_at": "zone-boundary point k = (0.5, 0, −0.5)", "conduction_bottom_at": "Γ", "least_direct_gap_eV": 0.52, "least_direct_gap_at": "zone-boundary point k = (0.5, 0, −0.5)", "band_gap_with_spin_orbit_eV": 0.36, "least_direct_gap_with_spin_orbit_eV": 0.64}, "structure": {"cell": {"a": 6.995, "b": 6.573, "c": 7.16, "beta": 104.21}, "sites": [["Rb", "1a", 0, 0, 0], ["K", "1a", 0.3481, 0, 0.6565], ["K", "1b", 0.0643, 0.5, 0.3601], ["K", "1b", 0.7126, 0.5, 0.6995], ["Cd", "2c", 0.5348, 0.2501, 0.1783], ["Pb", "1a", 0.7941, 0, 0.4548], ["Pb", "1b", 0.2682, 0.5, 0.9085]], "relaxed_in": "r²SCAN", "starting_structure": "a calculated one from the Open Quantum Materials Database"}, "ground_state": {"method": "r²SCAN", "program": "dft", "energy_above_hull_meV_per_atom": 3, "band_gap_eV": 0.17, "band_gap_with_spin_orbit_eV": 0.26, "magnetic_order": "none"}, "notes_on_the_results": {"notes": ["In so narrow a gap the coupling may have inverted the bands, which this calculation doesn't check."]}, "run_times": {"this_property": ["HSE06 single point with band energies, 6 runs (8 atoms): from 28 s (18 k-points, bands at 8 k-points) to 59 s (54 k-points, bands at 9 k-points) on 16 vCPUs (Intel Xeon), summing to 4.3 min.", "HSE06+SOC single point with band energies, 4 runs (8 atoms, 30 k-points): from 2.1 min (bands at 9 k-points) to 4.6 min (bands at 10 k-points) on 32 vCPUs (Intel Xeon), summing to 12 min.", "Together these used 7.5 vCPU-hours."]}}